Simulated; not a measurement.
{"formula": "C9H9N3O6", "space_group": "P-1", "property": "spin–orbit splittings at the band edges", "method": {"name": "r²SCAN with spin–orbit coupling", "program": "dft", "known_error": "In our tests on 11 semiconductors with no atom heavier than tellurium, r²SCAN's split-off energies were typically 5% under the measured ones (in Carrier and Wei, arXiv:cond-mat/0403409), while its gaps are usually too narrow, and its spin splittings have had only one test against measurement (Sakano et al., arXiv:1205.3005)."}, "notes": ["The bands, and so the gap, were made self-consistent with spin–orbit coupling, with no atom moved.", "The crystal has an inversion, which with time reversal keeps every level twofold, so no band's spins are split.", "Coordinates of k are in the reciprocal axes of the conventional cell.", "The remaining notes are on the crystal's structure and ground state.", "In a crystal of molecules, the gap in r²SCAN+rVV10 was typically 35 to 45% narrower than by G₀W₀ in our tests."], "values": {"r²SCAN_gap_without_the_coupling_eV": 2.58, "r²SCAN_gap_with_the_coupling_eV": 2.58, "valence_top_at": "near k = (−0.37, 0.52, 0.42)", "conduction_bottom_at": "zone-boundary point k = (0.5, 0, −0.5)", "valence_spin_splitting_meV": 0, "valence_spin_splitting_coefficient_α_eV_Å": 0, "conduction_spin_splitting_meV": 0, "conduction_spin_splitting_coefficient_α_eV_Å": 0}, "structure": {"cell": {"a": 4.692, "b": 10.393, "c": 11.04, "alpha": 106.14, "beta": 95.36, "gamma": 99.3}, "sites": [["C", "2i", 0.0274, 0.301, 0.0917], ["C", "2i", 0.0667, 0.8268, 0.7096], ["C", "2i", 0.1649, 0.3826, 0.6916], ["C", "2i", 0.1804, 0.8832, 0.087], ["C", "2i", 0.1882, 0.2827, 0.307], ["C", "2i", 0.2275, 0.3449, 0.217], ["C", "2i", 0.2776, 0.0045, 0.6351], ["C", "2i", 0.3099, 0.4997, 0.6733], ["C", "2i", 0.4675, 0.5527, 0.1659], ["H", "2i", 0.1376, 0.8319, 0.1589], ["H", "2i", 0.1648, 0.9899, 0.1196], ["H", "2i", 0.2271, 0.044, 0.5562], ["H", "2i", 0.2608, 0.5535, 0.6061], ["H", "2i", 0.3052, 0.0851, 0.7253], ["H", "2i", 0.3358, 0.313, 0.396], ["H", "2i", 0.302, 0.5446, 0.088], ["H", "2i", 0.3933, 0.8735, 0.0577], ["H", "2i", 0.4726, 0.9605, 0.6255], ["O", "2i", 0.029, 0.899, 0.6284], ["O", "2i", 0.0424, 0.1769, 0.0239], ["O", "2i", 0.1225, 0.6257, 0.9394], ["O", "2i", 0.2016, 0.8049, 0.3624], ["O", "2i", 0.221, 0.6526, 0.4622], ["O", "2i", 0.2878, 0.8469, 0.7845], ["N", "2i", 0.1021, 0.6975, 0.3816], ["N", "2i", 0.3024, 0.3501, 0.79], ["N", "2i", 0.4514, 0.4587, 0.2348]], "relaxed_in": "r²SCAN+rVV10", "starting_structure": "a measured one from the Crystallography Open Database"}, "ground_state": {"method": "r²SCAN+rVV10", "program": "dft", "energy_above_hull_meV_per_atom": 393, "magnetic_order": "none"}, "notes_on_the_results": {"notes": ["Without the coupling, neither edge is a threefold level that lies clear of the other bands, so no split-off energy is given.", "The remaining notes are on the crystal's structure and ground state.", "Another structure of this formula, a measured one (COD 2206398) in space group Pc, made of separate C₆H₆O₄N₂ molecules, lies 245 meV per atom below the crystal."]}, "run_times": {"this_property": ["r²SCAN single point, 2 runs (54 atoms): 9 s (20 k-points) and 34 s (90 k-points) on 16 vCPUs (Intel Xeon).", "r²SCAN single point with band energies, 2 runs (54 atoms, 20 k-points): 12 s (bands at 30 k-points) and 33 s (bands at 70 k-points) on 16 vCPUs (Intel Xeon).", "r²SCAN+SOC single point with band energies (54 atoms, 20 k-points, with a search for the band edges over many further k-points): 38 s on 16 vCPUs (Intel Xeon).", "Together these used 34 vCPU-minutes."]}}